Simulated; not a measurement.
{"step": "CH2C* + O* → CHC* + OH*", "face": "Ir(100)", "about": "Part of a network of reactions for the thermal atomic layer deposition of Ir on itself. The slab was cut from the crystal at rev-vdW-DF2's lattice (a = 3.859 Å), and is 7.7 Å thick, with its lowest 60% of atoms held. In rev-vdW-DF2 its surface energy is 22% above that of the lowest face that was tried, (111). In rev-vdW-DF2's tests of this slab with Cl, CO and an adatom, a finer k-mesh than the energies' moved an energy of adsorption by up to 0.009 eV (0.5%), a wider cell (where the site was the same) by 0.02 eV (0.9%), and more held layers by 0.06 eV (3.3%), where the percentages are of those energies' mean size. This face is as it was cut. A real clean Ir(100) takes on a denser, nearly hexagonal top layer, which many adsorbates undo, and which wasn't calculated.", "method": "Plane-wave PAW DFT in our DFT code. rev-vdW-DF2 made the structures and vibrations, from starts that learned potentials proposed, and r²SCAN+rVV10, optB88-vdW and RPBE are single points on those structures. optB88-vdW is close kin to rev-vdW-DF2, so their agreement shows little, and RPBE has no dispersion, so it binds large fragments too weakly. A star marks what is adsorbed. Each fragment is alone in its cell on a clean face, where a film that grows is crowded and rough. Energies are electronic, with no zero-point energy unless they say so. The slab is Ir80, with its lowest 48 atoms held, in a cell of 1.19 nm² by 25 Å, with a dipole correction. Its k-mesh is 2×2 shifted for structures and 3×3 shifted for energies, which are extrapolated from a Gaussian smearing of 0.2 eV. Each energy had a search for lower electronic states. rev-vdW-DF2's also tested for a magnet, and the other methods have spin only where it found one. Wavenumbers are with the slab held still, so by the reduced mass the stretch of a bond to one of its atoms is too low, by up to about half where that atom is much the lighter. Reactants and products are each at their lowest found, and apart, from runs that aren't among those timed here. Atoms count as bonded within 1.22 times the sum of their covalent radii plus 0.1 Å, and hollows of different stacking aren't told apart.", "search": "The learned potential PET-MAD began 18 scans and 40 guesses with the bonds half made, and refined the lowest, which it also tried at 24 other places. Another learned potential climbed from 32 copies of the lowest tops. DFT tried 1 of the lowest paths, and a lower one may exist. Moves between sites and conformers are taken to be faster than the step. One calculator jumped between all these structures, which is the likely cause of any warning on its trajectory's energy.", "known_errors": ["Against 15 barriers of small molecules on Ru, Rh, Ir and NiAl, derived from measurements (three are those of functionals that match molecular beams, one of them RPBE), the mean absolute error was 0.41 eV (46% of the mean size) in rev-vdW-DF2, 0.50 (55%) in r²SCAN+rVV10, 0.35 (39%) in optB88-vdW and 0.16 (18%) in RPBE. On average rev-vdW-DF2 put the 7 from the gas 0.56 eV (77%) too low, the 5 splittings on the surface 0.29 eV (31%) too low and the 3 recombinations 0.28 eV (22%) too high. In rev-vdW-DF2, 29 differences between them of over 0.2 eV (0.87 on average) were 58% off, and 86% had the right sign. So rev-vdW-DF2 missed our pass mark (0.2 eV and 25%, with differences under 50% off and 85% right in sign). RPBE met it. Trends between faces are barely tested. No measured case had a halogen, a precursor or a large ligand, or was on Mo or a silicide.", "A random 162 steps were searched again on PET-MAD alone, about three times as hard and from another seed. In rev-vdW-DF2 its top was over 0.1 eV lower (about 14% of a typical barrier) in 24, and that much higher in 11. Only 10 of the lower ones were converged saddles that lead to the products, and those were at most 0.5 eV lower.", "As a test of the program alone, VASP made r²SCAN+rVV10 single points on the same structures for 1099 steps of smaller fragments without spin. Its barriers differed from our DFT code's by a mean 0.004 eV (0.6% of their mean size), and by at most 0.03."], "outcome": "The top is a saddle that was converged on DFT's forces, with a negative curvature along its mode. DFT relaxations from its two sides gave the structures before and after it. Those could stop at 0.05 eV/Å, so either may be a shelf and no true minimum.", "top_above_the_reactants_eV": {"rev-vdW-DF2": 0.99, "r²SCAN+rVV10": 1.02, "optB88-vdW": 1.09, "RPBE": 1.12, "range": "0.13 eV, 12% of their mean size (0.10 eV without RPBE)"}, "reaction_energy_eV": {"rev-vdW-DF2": -0.36, "r²SCAN+rVV10": -0.45, "optB88-vdW": -0.34, "RPBE": -0.3, "range": "0.15 eV, 41% of their mean size (0.11 eV without RPBE)", "signs": "agree"}, "rates": {"about": "By transition-state theory, at kT/h over the highest in free energy of the top and the two sides, with no tunnelling, diffusion or count of equivalent paths. Where two fragments meet, a constant is per site, and is to be multiplied by both coverages. The adsorbate's atoms vibrate harmonically on a rigid slab, with imaginary modes and those under 50 cm⁻¹ raised to that, which understates the entropy of what is loosely bound.", "°C": [200, 300, 400], "forward": {"rev-vdW-DF2_zero_point_change_to_the_top_eV": -0.19, "rev-vdW-DF2_prefactor_over_the_top_at_300_°C_per_s": "1.8e+13", "log10_rate_constant_per_s": {"rev-vdW-DF2": [4.7, 6.2, 7.4], "r²SCAN+rVV10": [4.4, 6.0, 7.1], "optB88-vdW": [3.6, 5.4, 6.6], "RPBE": [3.3, 5.1, 6.4], "range": [1.4, 1.1, 1.0], "range_without_RPBE": [1.1, 0.8, 0.8]}}, "backward": {"rev-vdW-DF2_zero_point_change_to_the_top_eV": -0.19, "rev-vdW-DF2_prefactor_over_the_top_at_300_°C_per_s": "2.2e+13", "log10_rate_constant_per_s": {"rev-vdW-DF2": [0.9, 3.1, 4.7], "r²SCAN+rVV10": [-0.3, 2.1, 3.8], "optB88-vdW": [0.1, 2.5, 4.1], "RPBE": [0.1, 2.5, 4.2], "range": [1.2, 1.0, 0.9], "range_without_RPBE": [1.2, 1.0, 0.9]}}}, "in_rev-vdW-DF2": {"apart": {"CH2C*": "C to 4 Ir; C to 1 Ir", "O*": "O to 2 Ir", "CHC*": "C to 2 Ir (×2)", "OH*": "O to 2 Ir"}, "along_the_path": {"before": {"eV_against_the_top_on_the_structures_mesh": -0.99, "parting_C2–H3_Å": 1.09, "forming_H3–O5_Å": 2.88, "bonded": "C to 4 Ir; C to 1 Ir; O to 2 Ir"}, "top": {"eV_against_the_top_on_the_structures_mesh": 0.0, "parting_C2–H3_Å": 1.26, "forming_H3–O5_Å": 1.47, "bonded": "C to 4 Ir; C to 2 Ir; O to 2 Ir"}, "after": {"eV_against_the_top_on_the_structures_mesh": -1.3, "parting_C2–H3_Å": 2.47, "forming_H3–O5_Å": 0.98, "bonded": "C to 2 Ir (×2); O to 2 Ir"}}, "at_the_top": {"bonds_to_the_slab_Å": {"C1–Ir(s)": [2.12, 2.13, 2.15, 2.15], "C2–Ir(s)": [2.22, 2.23], "O5–Ir(s)": [1.98, 1.98]}, "own_bonds_Å": {"C1–C2": 1.43, "C2–H3": 1.26, "C2–H4": 1.1}, "bader_charge_e": -1.13, "bader_charges_e": {"C1": -0.41, "C2": -0.36, "H3": 0.36, "H4": 0.12, "O5": -0.83}, "work_function_eV": {"clean": 5.81, "with_it": 5.54}, "d_band_centre_of_the_bonded_atoms_when_clean_eV": -2.02, "largest_move_of_a_slab_atom_Å": 0.13, "wavenumbers_cm-1": "904i 135i 256 341 382 388 405 455 578 770 807 854 1128 1338 3003", "structure_Å": "C1 0.00 0.00 0.94; C2 -0.01 -1.15 1.78; H3 0.01 -2.40 1.58; H4 -0.03 -1.06 2.87; O5 0.00 -3.87 1.43; Ir(s) -1.45 -1.35 0.10; Ir(s) -1.37 1.37 0.05; Ir(s) 1.44 -1.36 0.10; Ir(s) 1.36 1.37 0.05; Ir(s) -1.44 -4.10 0.09; Ir(s) 1.44 -4.10 0.09"}}, "doubts": ["Some of these results are doubtful; see the notes after them."], "notes_on_the_results": {"doubts": ["The top has a second imaginary mode, of 135i cm⁻¹, so a lower structure may lie near."]}, "run_times": ["a search for a fragment's poses with the learned potential PET-MAD (84 atoms): 176 s on 16 vCPUs (AMD EPYC).", "a search for a step's saddles with the learned potential PET-MAD (85 atoms): 1,701 s on 16 vCPUs (Intel Xeon).", "rev-vdW-DF2 search for a saddle and its ends in our DFT code, with the learned potential PET-MAD choosing the steps (85 atoms): 621 s on 16 vCPUs (AMD EPYC).", "rev-vdW-DF2 relaxation of a slab in our DFT code (80 atoms): 58 s on 16 vCPUs (Intel Xeon).", "rev-vdW-DF2 single point on a slab in our DFT code, with a search for lower electronic states, 3 runs (80 to 85 atoms): 29 to 641 s each on 16 vCPUs (AMD EPYC).", "r²SCAN+rVV10 single point on a slab in our DFT code, with a search for lower electronic states, 2 runs (80 to 85 atoms): 193 to 316 s each on 16 vCPUs (AMD EPYC).", "optB88-vdW single point on a slab in our DFT code, with a search for lower electronic states, 2 runs (80 to 85 atoms): 49 to 117 s each on 16 vCPUs (AMD EPYC).", "RPBE single point on a slab in our DFT code, with a search for lower electronic states, 2 runs (80 to 85 atoms): 56 to 127 s each on 16 vCPUs (AMD EPYC, Intel Xeon).", "searches for saddles and their ends with a learned potential, and not DFT (85 atoms): 18 s on one shared H100.", "rev-vdW-DF2 force constants of an adsorbate by finite differences in our DFT code (85 atoms): 763 s on 16 vCPUs (AMD EPYC)."]}